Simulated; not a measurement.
{"formula": "BaGa2Ge2O8", "space_group": "P2_1/c", "property": "relaxed structure and ground state", "method": {"name": "B3LYP", "program": "dft", "in_general": "The crystal is relaxed with density functional theory in a plane-wave PAW code, using B3LYP, a hybrid functional that was fitted to molecules, with a fifth of exact exchange, with spin. DFT starts from a learned potential's guess (PET-MAD or PET-OMat) where that lies near the starting structure, and from the starting structure too where the guess goes far. A few collinear magnetic orders are tried wherever a moment survives, and the relaxation keeps the starting symmetry unless such an order lowers it. All this is at 0 K, for perfectly ordered crystals, without zero-point energy, spin–orbit coupling, a Hubbard U or long-range dispersion forces. Here r²SCAN relaxes each crystal first and searches its magnetic orders. B3LYP then relaxes it again on a coarser k-mesh, and its energy is corrected to the usual mesh by the change that r²SCAN shows between the two. In HSE06, where we tested it, that leaves an error of about 2 meV per atom in an insulator, and up to 20 in a metal. Where both functionals give a crystal no moments and a gap of over 0.15 eV, and r²SCAN shows that the coarser mesh displaces its structure, that is corrected in the same way."}, "structure": {"cell": {"a": 8.878, "b": 10.056, "c": 9.52, "beta": 90.38}, "sites": [["Ba", "4e", 0.2501, 0.0853, 0.1067], ["Ga", "4e", 0.0695, 0.6929, 0.0626], ["Ga", "4e", 0.4327, 0.0808, 0.7256], ["Ge", "4e", 0.0631, 0.0842, 0.7325], ["Ge", "4e", 0.4391, 0.6972, 0.0657], ["O", "4e", 0.0072, 0.0744, 0.3069], ["O", "4e", 0.0555, 0.6343, 0.6289], ["O", "4e", 0.0613, 0.1939, 0.5901], ["O", "4e", 0.2446, 0.0855, 0.8088], ["O", "4e", 0.2602, 0.649, 0.0108], ["O", "4e", 0.4335, 0.1946, 0.5754], ["O", "4e", 0.4437, 0.6372, 0.6274], ["O", "4e", 0.4911, 0.0867, 0.3049]], "relaxed_in": "B3LYP", "starting_structure": "a measured one from the Crystallography Open Database", "before_relaxation": {"space_group": "P2_1/c", "cell": {"a": 8.77, "b": 9.903, "c": 9.349, "beta": 90.36}, "sites": [["Ba", "4e", 0.2498, 0.0882, 0.1088], ["Ga", "4e", 0.07, 0.6933, 0.0609], ["Ga", "4e", 0.433, 0.0795, 0.7306], ["Ge", "4e", 0.0633, 0.0821, 0.7352], ["Ge", "4e", 0.4376, 0.6963, 0.0633], ["O", "4e", 0.0068, 0.0789, 0.3026], ["O", "4e", 0.058, 0.6343, 0.6239], ["O", "4e", 0.0625, 0.1928, 0.589], ["O", "4e", 0.2442, 0.0867, 0.8146], ["O", "4e", 0.2581, 0.6471, 0.0056], ["O", "4e", 0.4311, 0.1907, 0.5769], ["O", "4e", 0.442, 0.6352, 0.6218], ["O", "4e", 0.4938, 0.0883, 0.301]]}}, "values": {"volume_Å3_per_atom": 16.34, "density_g_per_cm3": 4.3, "formation_energy_eV_per_atom": -2.201, "band_gap_eV": 5.43, "least_direct_gap_eV": 5.43, "magnetic_order": "none"}, "measured": ["Measured at an unlisted temperature: a = 8.770 Å, b = 9.903 Å, c = 9.349 Å and β = 90.36° (Calleri and Gazzoni, Acta Crystallographica B 32, 1196, 1976; COD 2106905). The relaxed volume is 4.7% larger. In the measured cell, the relaxed fractional coordinates put every atom within 0.06 Å of its measured place."], "notes_on_the_results": {"notes": ["Relaxed BaGa₂Ge₂O₈: space group P2_1/c, 52 atoms in the primitive cell, 16.34 Å³ per atom, 4.30 g/cm³", "Neighbours: Ba has 7 O at 2.76 to 2.89 Å [2 more O at 3.54 to 3.56 Å]. Ga1 and Ga2 have 4 O at 1.82 to 1.86 Å [GaO₄ tetrahedron, angles 100 to 116°]. Ge1 and Ge2 have 4 O at 1.74 to 1.77 Å [GeO₄ tetrahedron, angles 102 to 115°]. O1, O2, O3, O4, O6, O7 and O8 have 1 Ge at 1.75 to 1.77 Å, 1 Ga at 1.83 to 1.86 Å (Ge–O–Ga 123 to 130°) and 1 Ba at 2.76 to 2.89 Å. O5 has 1 Ge at 1.74 Å and 1 Ga at 1.82 Å (Ge–O–Ga 134°). The shortest Ga–Ge distance is 3.18 Å, Ba–Ge 3.61 Å and Ba–Ga 3.64 Å.", "Formation energy: −2.201 eV per atom, from bcc Ba (space group Im-3m), α-Ga (space group Cmce), Ge (space group Fd-3m) and O₂ molecules.", "Magnetism: no moments.", "r²SCAN had relaxed the crystal to 15.78 Å³ per atom.", "Band gap (B3LYP): 5.43 eV, direct, at Γ. On this structure r²SCAN's gap is 4.00 eV, and direct."]}, "run_times": {"this_calculation": ["The learned potential PET-MAD, first guess at the structure, which DFT may not use (52 atoms): 20 s on 4 vCPUs (AMD EPYC).", "r²SCAN single point, 3 runs (52 atoms): from 20 s (54 k-points) to 44 s (16 k-points, spin-polarised) on 16 vCPUs, summing to 85 s.", "r²SCAN single point (52 atoms, 4 k-points): 18 s on 4 vCPUs (Intel Xeon).", "r²SCAN relaxation (52 atoms, 16 k-points, 5 steps): 51 s on 16 vCPUs (Intel Xeon).", "B3LYP relaxation (52 atoms, 4 k-points, 6 steps): 69 s on 32 vCPUs (Intel Xeon).", "r²SCAN single point with band energies, 2 runs (52 atoms, 16 k-points): 35 s (bands at 10 k-points) and 41 s (bands at 59 k-points) on 16 vCPUs.", "B3LYP single point (52 atoms, 8 k-points): 24 s on 32 vCPUs (AMD EPYC).", "Together these used 1.8 vCPU-hours."]}}